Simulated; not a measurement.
{"formula": "Sc2Pt5Ga", "space_group": "Pbam", "property": "Bader charges", "method": {"name": "r²SCAN, with Bader's analysis of the density", "program": "our DFT code", "known_error": "In our tests on over 100 crystals, our DFT code's and VASP's mean charges of an element differed by 0.01 e in the median, and by about 0.3 e at most, in perchlorates, where our DFT code's match a calculation with all the electrons."}, "notes": ["Sites are numbered by element in the order of the structure's list, and are given only where an element's atoms differ by 0.05 e or more.", "A Bader charge is not an oxidation state: in a salt it's usually smaller, and in an alloy it also counts how the atoms share the space.", "Our own script averages the atoms' charges, and gives any maximum of the density on a bond between two like atoms of a non-metal or metalloid to those atoms.", "Electrons between the atoms, as in an electride, count as an atom's unless the density has a maximum there.", "The values leave out spin–orbit coupling."], "structure": {"cell": {"a": 5.636, "b": 11.213, "c": 4.006}, "sites": [["Sc", "4g", 0.2012, 0.1379, 0], ["Pt", "2b", 0, 0, 0.5], ["Pt", "4g", 0.2067, 0.3898, 0], ["Pt", "4h", 0.0456, 0.7462, 0.5], ["Ga", "2d", 0, 0.5, 0.5]], "relaxed_in": "r²SCAN", "starting_structure": "a calculated one from the Alexandria database"}, "values": {"mean_charges_e": {"Sc": 1.71, "Pt": -0.81, "Ga": 0.63}, "charges_of_unlike_sites_e": {"Pt1": -0.83, "Pt2": -0.84, "Pt3": -0.78}, "mean_basin_volumes_Å3": {"Sc": 9.2, "Pt": 19.3, "Ga": 11.9}}, "ground_state": {"method": "r²SCAN", "program": "our DFT code", "energy_above_hull_meV_per_atom": 5, "magnetic_order": "none"}, "run_times": {"this_property": ["Our DFT code, r²SCAN single point with Bader charges (16 atoms, 378 k-points): 24 s on 16 vCPUs (AMD EPYC)."]}}